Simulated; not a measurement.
{"formula": "Ti2ReB2", "space_group": "P4/mbm", "property": "Bader charges", "method": {"name": "r²SCAN, with Bader's analysis of the density", "program": "our DFT code", "known_error": "In our tests on over 100 crystals, our DFT code's and VASP's mean charges of an element differed by 0.01 e in the median, and by about 0.3 e at most, in perchlorates, where our DFT code's match a calculation with all the electrons."}, "notes": ["A Bader charge is not an oxidation state: in a salt it's usually smaller, and in an alloy it also counts how the atoms share the space.", "Our own script averages the atoms' charges, and gives any maximum of the density on a bond between two like atoms of a non-metal or metalloid to those atoms.", "Electrons between the atoms, as in an electride, count as an atom's unless the density has a maximum there.", "The values leave out spin–orbit coupling."], "structure": {"cell": {"a": 5.927, "c": 3.166}, "sites": [["Ti", "4g", 0.1804, 0.6804, 0], ["Re", "2b", 0, 0, 0.5], ["B", "4h", 0.3916, 0.8916, 0.5]], "relaxed_in": "r²SCAN", "starting_structure": "a measured one from the Crystallography Open Database"}, "values": {"mean_charges_e": {"Ti": 1.5, "Re": -0.68, "B": -1.17}, "mean_basin_volumes_Å3": {"Ti": 8.4, "Re": 17.7, "B": 10.5}}, "ground_state": {"method": "r²SCAN", "program": "our DFT code", "energy_above_hull_meV_per_atom": 0, "magnetic_order": "none"}, "run_times": {"this_property": ["Our DFT code, r²SCAN single point with Bader charges (10 atoms, 784 k-points): 24 s on 4 vCPUs (AMD EPYC)."]}}